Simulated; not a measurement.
{"material": "amorphous SiO₂/largely crystalline HfO₂ with an oxide layer of 75% La and 25% Sm", "family": "dipole layers between amorphous silica and largely crystalline hafnia", "design": {"dopant": "La", "codopant": "Sm", "share": 25}, "added_cations_1e14_per_cm2": {"La": 5.44, "Sm": 1.81}, "method": "Learned potentials made this structure. NEP89 quenched the two films, and PET-MAD relaxed them, and then, with every mass set to 25 u, melted the middle of the stack at 5000 K, held it at 3200 K for 4.5 ps, cooled it to 1400 K in 9 ps and then to 100 K, and relaxed it. r²SCAN in our DFT code at 500 eV (PAW, Γ point, dipole correction) then relaxed it for up to 12 steps, towards 0.12 eV/Å. Atoms tagged 0 stayed where the potentials put them, and those tagged 2 moved as one body. The undoped stacks' and crystalline oxides' values were calculated beforehand in our DFT code, with the same PAW files. A threshold shift is the vacuum step of a blank, which is the same stack with a layer of HfO₂, less this stack's. The learned potential is poor for open 4f shells, so it melted Y in place of Sm, and only the DFT relaxation tells the two apart. There Sm is trivalent, with its 4f electrons held in the core, so their levels are left out of the gap.", "check_against_measurements": "This method missed its check: for six elements, differences between mean shifts were 0.32 V off, where 0.25 was allowed and predicting no change gives 0.44. That supports a large change's direction, and not its size. The other quantities are unchecked. No measured shift was compared for Sm.", "limits": "There is no silicon channel, gate metal or fixed charge, and the layer was put at the interface by hand. The potentials have no explicit long-range electrostatics. PET-MAD's energies favour large dipoles more than r²SCAN's do, so it probably exaggerates differences between layers. The slab's free faces can set its gap. The melt's height is fixed by an assumed volume for each oxide, which the added thickness mostly repeats.", "note": "This is one small glass. Its step scatters from glass to glass by 0.6 to 1.2 V, depending on the layer, so only the mean of many is a prediction. A state's shares are as our DFT code divides it among the atoms, and another division would give other shares.", "caution": "Some of these results are doubtful; see the notes after them.", "zero_of_the_shifts": "The blank only adds HfO₂ to HfO₂, which should shift nothing, yet its vacuum step lies 0.26 ± 0.05 V from that of the stack with no layer, for an unknown cause. So the zero of these shifts is unsure by about that much, and those from the blank were mostly more negative than the measured ones.", "threshold_shift_of_all_cells_V": {"mean": -0.629, "standard_error": 0.072, "cells": 127, "mean_from_the_stack_with_no_layer": -0.373}, "r2SCAN": {"vacuum_step_hafnia_less_silica_eV": -0.621, "slab_gap_eV": 4.125, "highest_filled_state_shares": {"O": 0.92, "Si": 0.01, "Hf": 0.01, "La": 0.06, "Sm": 0.0}, "lowest_empty_state_shares": {"O": 0.59, "Si": 0.37, "Hf": 0.01, "La": 0.02, "Sm": 0.01}, "threshold_shift_V": -0.645, "largest_force_left_eV_per_angstrom": 0.11, "dopants": {"La": {"effective_coordination_number": 5.2, "oxygen_bond_angstrom": 2.422, "share_of_its_oxygens_on_Si": 0.29, "share_of_its_oxygens_on_Hf": 0.67}, "Sm": {"effective_coordination_number": 4.9, "oxygen_bond_angstrom": 2.262, "share_of_its_oxygens_on_Si": 0.36, "share_of_its_oxygens_on_Hf": 0.64}}, "Si_O_Si_bridges": 43, "oxygens_on_one_Si": 10, "O_O_bonds": 0}, "structure_from_the_learned_potentials": {"cell_angstrom": [10.5, 10.5, 29.0], "elements": "O O Si O O O O O O Si Si O Si Si Si O O O Si O O O Si O O O Si Si O O Si O O O Si O Si O O Si O O O O O Si O Si O Si Si O O Si Si Si O O O O O Si O O O O Si Si O O O O Hf O O Hf Hf O O Hf O O O Hf O O O O O O O O O Hf O O O Hf Hf O O Hf O Hf O O Hf O Hf O Hf O O O Hf O Hf Hf O O O O O Hf Hf O Hf Hf Hf Hf O O O O O O Hf O O O O Hf O O La La O La O O O O O O O O O La O La La O Sm Sm", "tags": "01111011100000101111101111100001011011100010001001100011011011101101010121122121111122211211222211222111122221212111122222112112111111221122222211111111111111111111", "positions_angstrom": [[4.499, 5.243, 7.865], [1.911, 2.469, 9.558], [6.717, 4.014, 11.435], [0.427, 4.94, 10.836], [5.516, 7.419, 12.549], [5.368, 9.921, 7.695], [6.274, 4.8, 12.783], [8.211, 8.714, 8.697], [2.448, 5.545, 12.414], [0.792, 3.009, 8.516], [7.914, 2.068, 6.241], [8.447, 5.785, 8.375], [2.76, 0.124, 5.501], [0.438, 2.083, 5.731], [8.242, 7.13, 9.319], [2.792, 8.955, 5.088], [2.836, 2.579, 12.268], [9.434, 7.163, 10.391], [1.926, 5.568, 10.911], [9.918, 2.659, 11.641], [0.482, 9.001, 11.131], [0.823, 3.657, 5.346], [5.579, 7.504, 10.935], [6.717, 0.482, 9.601], [6.899, 6.962, 10.181], [8.221, 4.522, 10.963], [2.456, 1.761, 10.908], [3.788, 9.513, 7.888], [1.086, 4.467, 7.797], [6.609, 2.054, 5.236], [2.963, 7.455, 5.918], [4.477, 6.588, 10.216], [4.731, 3.863, 5.611], [5.334, 10.371, 12.536], [4.439, 5.144, 9.5], [4.02, 1.155, 5.082], [4.361, 10.04, 11.278], [1.883, 7.085, 10.323], [8.114, 9.288, 11.194], [8.201, 5.135, 6.918], [9.337, 1.757, 5.488], [6.716, 5.608, 6.349], [1.214, 0.82, 11.344], [8.079, 3.522, 6.945], [2.84, 0.066, 7.12], [6.01, 0.874, 8.111], [5.622, 4.224, 10.189], [5.057, 2.26, 5.769], [9.622, 5.495, 6.147], [10.109, 1.067, 11.401], [8.108, 10.039, 9.688], [3.342, 8.028, 7.395], [1.396, 0.926, 5.041], [5.08, 5.308, 6.336], [2.018, 8.66, 10.591], [9.696, 3.917, 10.668], [7.493, 1.018, 7.432], [5.253, 9.012, 10.387], [3.705, 3.221, 14.645], [1.676, 6.366, 5.935], [2.953, 4.695, 9.961], [2.571, 2.292, 13.883], [9.844, 3.253, 9.19], [4.261, 6.503, 5.538], [2.831, 9.396, 9.343], [1.052, 2.443, 14.326], [0.707, 5.04, 6.285], [9.544, 8.314, 11.545], [0.707, 1.94, 7.313], [3.839, 0.928, 10.586], [5.08, 1.998, 7.382], [9.366, 0.562, 9.97], [9.039, 4.793, 22.42], [7.615, 2.835, 18.968], [5.242, 2.22, 19.657], [3.787, 2.206, 23.526], [7.287, 2.207, 23.528], [8.915, 2.236, 16.311], [5.536, 6.155, 23.901], [0.481, 6.362, 19.744], [5.441, 7.45, 19.746], [2.054, 10.212, 20.241], [7.163, 0.099, 18.16], [9.074, 9.451, 18.28], [0.283, 8.93, 22.144], [9.04, 3.351, 23.95], [3.787, 8.929, 22.141], [3.06, 9.148, 11.826], [5.736, 2.537, 16.807], [3.791, 6.207, 21.942], [0.046, 8.014, 18.572], [3.288, 6.763, 14.794], [7.281, 8.928, 22.143], [9.032, 10.042, 22.427], [7.285, 6.209, 21.942], [9.032, 0.907, 23.9], [2.014, 5.02, 20.252], [7.181, 6.375, 19.789], [5.535, 10.045, 22.43], [7.292, 3.679, 22.134], [2.036, 3.348, 23.944], [1.973, 9.028, 18.373], [5.508, 10.277, 20.324], [7.252, 0.705, 12.511], [7.812, 7.951, 18.699], [0.287, 6.21, 21.941], [5.54, 4.795, 22.419], [5.536, 0.91, 23.907], [0.284, 7.452, 23.53], [3.486, 7.658, 17.955], [3.786, 7.453, 23.53], [6.856, 2.418, 11.713], [9.031, 8.597, 23.955], [9.098, 5.527, 20.089], [5.766, 3.799, 18.516], [3.905, 4.769, 18.308], [7.055, 1.144, 19.861], [0.285, 2.206, 23.524], [2.035, 6.153, 23.897], [3.789, 3.677, 22.132], [2.035, 0.906, 23.897], [0.283, 0.958, 21.941], [5.63, 4.95, 20.297], [7.344, 1.035, 16.273], [7.282, 7.453, 23.531], [7.14, 1.078, 14.332], [4.052, 1.532, 16.203], [2.035, 10.04, 22.425], [3.756, 6.397, 19.667], [2.048, 3.756, 18.434], [0.374, 0.06, 18.093], [2.1, 7.58, 19.995], [8.934, 0.037, 20.124], [9.387, 5.93, 15.612], [3.793, 0.958, 21.943], [2.035, 8.596, 23.953], [3.764, 0.852, 19.843], [2.413, 2.349, 19.823], [7.283, 0.959, 21.944], [0.287, 3.678, 22.13], [5.532, 8.6, 23.959], [2.039, 4.792, 22.419], [9.036, 6.155, 23.899], [5.538, 3.353, 23.945], [5.626, 8.661, 17.658], [7.723, 6.655, 14.206], [0.14, 3.113, 18.626], [9.102, 4.302, 17.392], [9.358, 7.799, 13.03], [6.987, 5.347, 18.042], [8.793, 9.981, 16.34], [2.428, 2.377, 17.016], [3.549, 0.04, 17.984], [0.932, 5.507, 17.875], [3.045, 0.802, 14.53], [6.146, 7.752, 15.426], [9.311, 0.448, 12.651], [1.147, 6.81, 15.78], [5.348, 10.458, 16.006], [0.358, 0.823, 15.786], [4.382, 8.783, 14.336], [1.542, 8.941, 16.32], [4.14, 5.204, 13.561], [0.399, 1.36, 19.809]]}, "structure_after_r2SCAN": {"cell_angstrom": [10.5, 10.5, 29.0], "elements": "O O Si O O O O O O Si Si O Si Si Si O O O Si O O O Si O O O Si Si O O Si O O O Si O Si O O Si O O O O O Si O Si O Si Si O O Si Si Si O O O O O Si O O O O Si Si O O O O Hf O O Hf Hf O O Hf O O O Hf O O O O O O O O O Hf O O O Hf Hf O O Hf O Hf O O Hf O Hf O Hf O O O Hf O Hf Hf O O O O O Hf Hf O Hf Hf Hf Hf O O O O O O Hf O O O O Hf O O La La O La O O O O O O O O O La O La La O Sm Sm", "tags": "01111011100000101111101111100001011011100010001001100011011011101101010121122121111122211211222211222111122221212111122222112112111111221122222211111111111111111111", "positions_angstrom": [[4.499, 5.243, 7.865], [1.971, 2.488, 9.477], [6.756, 4.082, 11.355], [0.426, 4.95, 10.751], [5.461, 7.462, 12.489], [5.368, 9.921, 7.695], [6.37, 4.878, 12.701], [8.235, 8.721, 8.699], [2.354, 5.586, 12.4], [0.792, 3.009, 8.516], [7.914, 2.068, 6.241], [8.447, 5.785, 8.375], [2.76, 0.124, 5.501], [0.438, 2.083, 5.731], [8.267, 7.135, 9.326], [2.792, 8.955, 5.088], [2.943, 2.678, 12.102], [9.462, 7.195, 10.397], [1.905, 5.596, 10.882], [9.886, 2.689, 11.624], [0.521, 9.075, 11.06], [0.823, 3.657, 5.346], [5.579, 7.538, 10.888], [6.737, 0.479, 9.594], [6.925, 6.984, 10.191], [8.247, 4.589, 10.874], [2.514, 1.794, 10.822], [3.788, 9.513, 7.888], [1.086, 4.467, 7.797], [6.609, 2.054, 5.236], [2.963, 7.455, 5.918], [4.477, 6.647, 10.144], [4.731, 3.863, 5.611], [5.383, 10.446, 12.467], [4.432, 5.18, 9.487], [4.02, 1.155, 5.082], [4.407, 10.081, 11.231], [1.885, 7.118, 10.304], [8.16, 9.307, 11.199], [8.201, 5.135, 6.918], [9.337, 1.757, 5.488], [6.716, 5.608, 6.349], [1.256, 0.902, 11.318], [8.079, 3.522, 6.945], [2.84, 0.066, 7.12], [6.01, 0.874, 8.111], [5.634, 4.293, 10.144], [5.057, 2.26, 5.769], [9.622, 5.495, 6.147], [10.146, 1.107, 11.394], [8.132, 10.044, 9.687], [3.342, 8.028, 7.395], [1.396, 0.926, 5.041], [5.08, 5.308, 6.336], [2.05, 8.69, 10.558], [9.696, 3.932, 10.629], [7.493, 1.018, 7.432], [5.272, 9.041, 10.334], [3.783, 3.333, 14.458], [1.676, 6.366, 5.935], [2.955, 4.737, 9.954], [2.618, 2.451, 13.705], [9.841, 3.22, 9.173], [4.261, 6.503, 5.538], [2.838, 9.413, 9.31], [1.092, 2.667, 14.073], [0.707, 5.04, 6.285], [9.612, 8.368, 11.526], [0.707, 1.94, 7.313], [3.876, 0.933, 10.483], [5.08, 1.998, 7.382], [9.374, 0.584, 9.979], [9.086, 5.058, 22.116], [7.676, 3.057, 18.675], [5.307, 2.479, 19.401], [3.834, 2.472, 23.221], [7.334, 2.472, 23.223], [8.989, 2.403, 16.071], [5.583, 6.421, 23.596], [0.528, 6.606, 19.409], [5.506, 7.682, 19.518], [2.108, 10.479, 19.916], [7.226, 0.341, 17.895], [9.11, 9.688, 17.984], [0.33, 9.195, 21.84], [9.087, 3.616, 23.645], [3.834, 9.194, 21.837], [3.091, 9.205, 11.784], [5.771, 2.748, 16.567], [3.838, 6.472, 21.637], [0.092, 8.264, 18.234], [3.17, 6.971, 14.654], [7.328, 9.193, 21.838], [9.079, 10.307, 22.123], [7.332, 6.474, 21.637], [9.08, 1.172, 23.595], [2.083, 5.314, 19.942], [7.242, 6.601, 19.496], [5.582, 10.31, 22.126], [7.339, 3.944, 21.829], [2.083, 3.614, 23.639], [2.005, 9.283, 18.062], [5.545, 10.526, 20.008], [7.278, 0.812, 12.385], [7.869, 8.176, 18.411], [0.334, 6.475, 21.636], [5.587, 5.06, 22.114], [5.583, 1.176, 23.602], [0.331, 7.717, 23.226], [3.572, 7.976, 17.715], [3.833, 7.718, 23.226], [6.881, 2.479, 11.523], [9.078, 8.862, 23.65], [9.148, 5.786, 19.788], [5.792, 4.054, 18.247], [3.987, 5.075, 18.004], [7.094, 1.386, 19.584], [0.332, 2.471, 23.22], [2.082, 6.418, 23.592], [3.836, 3.942, 21.827], [2.082, 1.172, 23.593], [0.33, 1.224, 21.636], [5.695, 5.184, 20.006], [7.37, 1.291, 16.043], [7.329, 7.718, 23.227], [7.15, 1.438, 14.108], [4.087, 1.712, 16.0], [2.082, 10.306, 22.121], [3.793, 6.69, 19.383], [2.141, 4.068, 18.117], [0.39, 0.295, 17.723], [2.113, 7.854, 19.689], [8.967, 0.243, 19.838], [9.293, 6.095, 15.391], [3.84, 1.224, 21.638], [2.082, 8.861, 23.648], [3.799, 1.138, 19.554], [2.514, 2.655, 19.506], [7.33, 1.224, 21.639], [0.334, 3.944, 21.825], [5.579, 8.865, 23.655], [2.086, 5.058, 22.114], [9.083, 6.42, 23.594], [5.585, 3.618, 23.64], [5.706, 8.933, 17.482], [7.641, 6.815, 14.052], [0.223, 3.549, 18.424], [9.127, 4.489, 17.139], [9.534, 7.885, 13.03], [7.033, 5.566, 17.754], [8.76, 10.156, 16.032], [2.499, 2.668, 16.766], [3.597, 0.328, 17.68], [1.013, 5.821, 17.52], [3.013, 0.95, 14.353], [6.056, 7.868, 15.272], [9.386, 0.474, 12.665], [0.976, 7.07, 15.399], [5.41, 10.662, 15.738], [0.316, 0.903, 15.339], [4.232, 8.972, 14.317], [1.633, 9.197, 15.977], [4.187, 5.4, 13.495], [0.412, 1.665, 19.468]]}, "notes_on_the_results": {"known_limit": "Where our DFT code holds a lanthanide's 4f shell in the core, it uses pslibrary's PAW files with an added f projector. That projector was set by agreement with VASP, so a repeat in VASP isn't wholly independent. "}, "run_times": ["melt and quench of 2 cells with the learned potential PET-MAD, 64 runs (164 atoms): 2,258 to 6,462 s each on 4 vCPUs (AMD EPYC, Intel Xeon).", "r²SCAN relaxation in our DFT code, 128 runs (164 atoms): 135 to 974 s each on 16 vCPUs (AMD EPYC, Intel Xeon).", "HSE06 single point in our DFT code, 4 runs (164 atoms): 419 to 680 s each on 16 vCPUs (AMD EPYC, Intel Xeon)."]}